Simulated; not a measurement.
{"formula": "BaGeTe2", "space_group": "C2/c", "property": "electric field gradients and quadrupole couplings", "method": {"name": "r²SCAN+rVV10", "program": "dft", "known_error": "In our tests on 74 crystals, 83 quadrupole couplings of various elements lay typically 10% from the measured ones, and within 25% four times in five, though small ones can be far off."}, "notes": ["The gradients are for atoms at rest. Vzz is the tensor's principal value of largest size. A coupling is the size of eQVzz/h, for the isotope's tabulated quadrupole moment Q (Stone, IAEA, INDC(NDS)-0833, 2021).", "Spin–orbit coupling is left out, which can move the gradients at and beside Te. In our tests it moved some heavy elements' by next to nothing, and Bi's in Bi₂Se₃ by over half.", "The remaining notes are on the crystal's structure and ground state.", "The gap in r²SCAN+rVV10 is typically 20 to 30% too narrow, by our tests."], "caution": "Some of these results are doubtful; see the notes after them.", "structure": {"cell": {"a": 9.055, "b": 10.294, "c": 7.645, "beta": 121.36}, "sites": [["Ba", "4e", 0, 0.1373, 0.25], ["Ge", "4e", 0, 0.5649, 0.25], ["Te", "8f", 0.223, 0.396, 0.2202]], "relaxed_in": "r²SCAN+rVV10", "starting_structure": "a calculated one from the Alexandria database"}, "values": {"sites": {"Ba": {"Vzz_1e21_V_per_m2": 3.8, "asymmetry": 0.95, "Vzz_axis": "along c", "isotope": "137Ba", "quadrupole_coupling_size_MHz": 21.7, "highest_NQR_line_MHz": 12.4}, "Ge": {"Vzz_1e21_V_per_m2": 7.95, "asymmetry": 0.09, "isotope": "73Ge", "quadrupole_coupling_size_MHz": 37.7, "highest_NQR_line_MHz": 6.28}, "Te": {"Vzz_1e21_V_per_m2": 26.8, "asymmetry": 0.88}}}, "ground_state": {"method": "r²SCAN+rVV10", "program": "dft", "energy_above_hull_meV_per_atom": 141, "magnetic_order": "none"}, "notes_on_the_results": {"notes": ["Where the asymmetry is near 1, Vzz's sign and axis say little."]}, "run_times": {"this_property": ["r²SCAN+rVV10 single point with electric field gradients (8 atoms, 128 k-points): 22 s on 4 vCPUs (AMD EPYC)."]}}